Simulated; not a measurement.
{"formula": "Ni5Pt4Cu4", "space_group": "I4/m", "property": "orbital make-up of the electronic states", "method": {"name": "r²SCAN, with Löwdin's projections of the states", "program": "our DFT code", "known_error": "In our tests on 61 crystals, our DFT code and VASP agreed within 0.05 eV on a centre and 1 point on a share nine times in ten, but another choice of orbitals often changes a share by 10 to 60% of itself, and typically moves a centre by 0.1 eV, or by 0.3 for an early metal's d and 0.7 for a metal's p."}, "notes": ["Our DFT code projects the states on free atoms' orbitals, made orthogonal by Löwdin's method, and our own script averages over energy, so counts and shares are approximate.", "A shell's centre is the mean energy of the middle 80% of its filled states, over all its element's atoms, and its marks are the means around their 10% and 90% points. Its count includes its share of the bonds, so a formally empty shell has one too.", "Energies are from the Fermi level, and states are counted down to −12 eV. A shell may have gaps between its marks, so its centre is a mean and needn't be a level. Weight in a distant band can pull a mark far out, and the centre too.", "Densities of states are of both spins, and are converged to about 5%, except beside narrow peaks and in dips. Those at the Fermi level are averaged over about 0.1 eV, so beside a steep edge they take in its tail.", "The rest of the states lies in shells that aren't named, such as most elements' outer s, or in no orbital, as between the atoms. Most metals' empty p shells aren't projected on, so their neighbours' counts and shares take in part of that weight.", "These states are calculated without spin–orbit coupling, which would split Pt 5d.", "The remaining notes are on the crystal's structure and ground state.", "r²SCAN can give a metal moments that are too large, or that the real one lacks, and can choose the wrong order."], "caution": "The crystal's structure or ground state is in some doubt; see the notes after the results.", "values": {"filled_shells": {"Ni 3d": {"electrons_per_atom": 8.8, "centre_eV": -2.03, "lower_mark_eV": -4.3, "upper_mark_eV": -0.6}, "Pt 5d": {"electrons_per_atom": 9.1, "centre_eV": -3.55, "lower_mark_eV": -5.7, "upper_mark_eV": -0.9}, "Cu 3d": {"electrons_per_atom": 9.8, "centre_eV": -2.65, "lower_mark_eV": -4.4, "upper_mark_eV": -1.2}}, "states_at_the_fermi_level_per_eV_per_atom": 0.88, "mean_states_per_eV_per_atom_in_ranges_from_the_fermi_level": {"−1.5 to 0 eV": 1.64, "−0.3 to 0 eV": 0.95, "0 to 0.3 eV": 0.77, "0 to 1.5 eV": 0.48}, "shares_at_the_fermi_level_percent": {"Ni 3d": 65, "Pt 5d": 18, "Cu 3d": 6, "the rest": 11}, "states_at_the_fermi_level_per_eV_per_atom_of_its_element": {"Ni 3d": 1.49, "Pt 5d": 0.53, "Cu 3d": 0.18}}, "structure": {"cell": {"a": 9.322, "c": 3.72}, "sites": [["Ni", "2a", 0, 0, 0], ["Ni", "8h", 0.3145, 0.4591, 0], ["Pt", "8h", 0.146, 0.2292, 0], ["Cu", "8h", 0.0778, 0.6097, 0]], "relaxed_in": "r²SCAN", "starting_structure": "a calculated one from the Alexandria database"}, "ground_state": {"method": "r²SCAN", "program": "our DFT code", "energy_above_hull_meV_per_atom": 35, "magnetic_order": "ferromagnetic", "kind_of_order_is_decided_in_this_method": false}, "notes_on_the_results": {"notes": ["Within 1.5 eV of the Fermi level the density of states, per eV and atom and averaged over about 0.1 eV, is highest (2.42) at −1.05 eV. Within 1.5 eV of the Fermi level it is lowest (0.29) at the upper end of that range.", "The remaining notes are on the crystal's structure and ground state.", "The magnetic order is undecided, since the lowest states are too close to rank with confidence."]}, "run_times": {"this_property": ["Our DFT code, r²SCAN single point with density of states (13 atoms, 10×10×10 k-mesh, 19×19×19 k-mesh for the density of states, spin-polarised): 5.5 min on 16 vCPUs (AMD EPYC)."]}}